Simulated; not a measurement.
{"property": "capture of carriers at a defect's level", "host": "β-Si₃N₄", "formula": "Si3N4", "space_group": "P6_3/m", "defect": "P on a site of Si next to a vacancy of N", "symbol": "P_Si–v_N", "level": "(-2/-3)", "lies_on": "site 2 of N's 2 kinds (3 Si at a mean 1.74 Å in the crystal)", "method": "Every value is calculated by DFT, and not measured, in our plane-wave PAW DFT code. Each is under its method's name: the screened hybrid HSE06; DD-r²SCAN, which is r²SCAN with a share of 1/ε∞ = 0.248 of unscreened exact exchange; the middle-range hybrid HISS; or plain r²SCAN, whose gap is too narrow. The cell has 168 sites, on r²SCAN's lattice, with one mean-value k-point and smooth cutoffs centred on 480 eV (HSE06 and HISS) and 510 eV (DD-r²SCAN and r²SCAN). Each charge's start came from a search of many sites, shapes and spins in r²SCAN and HSE06, on an earlier build. HSE06 relaxed those starts. To find two states that a downhill path joins, one charge's structure is then given the other charge and relaxed. Each method relaxed both states at those spins, and followed each along the line through the minima, with closed shells kept unpolarised. Lower electronic states were searched for at both minima's structures, and not at the other points. The points take a looser SCF tolerance than the default, which moved a test's energy by under 0.2 meV. Where the carrier leaves its orbital on the defect, the difference of the two curves is extended as a straight line. Levels have Kumagai and Oba's correction (Phys. Rev. B 89, 195205), and count from that method's own band edges. The ions beyond the cell are added, as a second vibration that a point charge displaces, to the relaxation energies, Huang–Rhys factors, light, barriers and cross-sections. Cross-sections follow Alkauskas, Yan and Van de Walle (Phys. Rev. B 90, 075202), on each method's anharmonic curves. All take HSE06's electron–phonon coupling with the bands within 26 meV of the edge, uncorrected for the cell's charge, and a point charge's Sommerfeld factor at HSE06's harmonic mean mass. That analysis is by our own code. There is no spin–orbit coupling, dispersion term, vibrational entropy or narrowing of the gap by vibrations.", "lab_check": {"result": "This kind missed most of the marks that were set before it was compared with measurements. Only its levels passed. The figures are HSE06's, mostly for Si, Ge and GaN, and no gate oxide or silicon nitride was checked.", "levels": "Passed in HSE06 and DD-r²SCAN, and missed in the other two. 55 of 57 were found, and missed by 0.13 eV on average (10% of the gap), and by up to 0.67. DD-r²SCAN's missed by 0.13, HISS's by 0.18 and r²SCAN's by 0.28. Differences within a host missed by 0.14 eV, which is 90% of their mean size, though those over 0.2 eV had the right sign in 93% of pairs. The only three in oxides (Ga₂O₃ and ZnO) were all about 0.4 eV too shallow (34 to 71% of their depth). HSE06's gaps of GaN and AlN are 8% too narrow, and the other hybrids' 5 to 16% too wide. Oxides' gaps may be further off.", "relaxation_energies": "Missed. 20 were too large by 0.17 eV on average (53% of the measured mean), as an offset and not a factor, and the other hybrids' were larger still. In GaN about 0.07 eV of that comes from how the measured ones are defined. Changes within a host were good to 28%, and those over 0.1 eV had the right sign in 96% of pairs. Ten phonon energies were 37% too low, largely as they leave out the ions beyond the cell.", "light": "Missed. All 16 energies were too low, by 0.45 eV on average (17%; DD-r²SCAN's missed by 12% and HISS's by 11%) and by up to 1.3 in ZnO, though changes over 0.2 eV within a host all had the right sign. Ten widths in GaN were within 11% on average, but their order was unreliable.", "cross_sections": "Missed badly. 30 of 44 got a value. The 16 that release under three times their relaxation energy were off by a median factor of 10, and by up to 10⁵. The other 14 were off by a median factor of about 6,000, and by up to 10¹⁰ or more, nearly all too low, as were all 7 at attractive centres.", "barriers": "Missed. The cross-sections' own had a value for only 11, which missed by 0.02 eV on average, or as much as their size. Of the 16 classical barriers on the curves, 8 were under 0.1 eV, and the rest were 0.12 to 2.3 eV. So a high barrier or a small cross-section here doesn't show that the real capture is slow."}, "known_error": "A random sample, of 69 levels of 25 defects, was repeated in HSE06 in a cell about twice as large, at one k-point. In gaps over 2 eV the levels moved by 0.3% of the gap on average, the relaxation energies by 1.5% of their mean and the barriers by 5% of theirs. In narrower gaps those were 1.3%, 7% and 27%, the last mostly in a few cases. Cross-sections typically moved under twofold, but at worst by over 10⁵ (in Ge). By the later, fuller set of those repeats, about one in nine distances between the minima, and one in seven Huang–Rhys factors, moved by 10% or more. Searching 26 crossings in all coordinates changed their barriers by about 20% of their mean, and lowered 5 by over 0.1 eV. In a small cell, VASP's HSE06 repeated 172 sums of the two relaxation energies to 0.3% of their mean in the wider gaps, and to 0.5% in the narrower. In one more it ended in another electronic state, and was 55% higher. A barrier that rests on an extended curve is rough. Searching 61 defects again, with three times the random moves, found a lower state at 7 of their 183 stable charges (4%).", "definitions": "Q is the mass-weighted distance along the straight line from the higher charge's minimum (x = 0) to the lower's (x = 1). A charge's relaxation energy is its energy at the other's structure above its own minimum. Its phonon energy is from the cell's curvature along Q about that minimum, and its Huang–Rhys factor counts the phonons in its relaxation. A barrier on the curves is the least classical energy at which the two states meet, with the carrier at its band's edge. Tunnelling or a crossing off the line can make a real activation energy far lower, and a repulsive centre's field adds to it. Marcus's is (released − λ)²/4λ, for the mean relaxation energy λ, where the two are within twofold. A capture is inverted if it releases more than the final charge's relaxation energy. Light's energies are vertical ones, between the level and that band's edge. They're given where they lie in the gap and both charges keep the carrier on the defect, and don't show that it glows. A width is at half height, for a Gaussian. It takes one vibration along the line for all those in the cell, and so is narrower than they would give wherever soft and stiff ones both take part. A cross-section is for direct capture by many phonons alone, into one final structure, and is the coefficient over √(3kT/m), with the density-of-states mass. It leaves out capture through excited or hydrogen-like states, other vibrations, Auger capture and light, so a real one can be far larger. The carrier is taken to be in its band, though many oxides trap holes by themselves. A host's atom between the sites, with an empty site beside it, has sometimes just swung aside by about 1 Å, with its bonds whole. A small v is a vacancy.", "notes_with_values_in_HSE06_unless_they_name_another_method": ["Some of these results are doubtful; see the notes after them."], "band_gap_eV": {"HSE06": 5.77, "DD-r²SCAN": 6.95, "HISS": 6.62, "r²SCAN": 4.99}, "level_above_valence_band_eV": {"HSE06": 4.11, "DD-r²SCAN": 4.43, "HISS": 4.5, "r²SCAN": 3.31}, "distance_between_the_minima_u½Å": {"HSE06": 3.95, "DD-r²SCAN": 4.48, "HISS": 4.34, "r²SCAN": 4.36}, "longest_move_of_an_atom_Å": {"HSE06": 0.5, "DD-r²SCAN": 0.59, "HISS": 0.56, "r²SCAN": 0.57}, "part_of_each_relaxation_energy_from_ions_beyond_the_cell_eV": 0.21, "states": [{"charge": -2, "net_spin_μB": 0, "structure_in_HSE06": "One P lies about midway between a 4-fold site of Si and a 3-fold site of N, both empty, with 1 N at 1.87 Å and 2 Si at 2.29 Å.", "relaxation_energy_eV": {"HSE06": 1.39, "DD-r²SCAN": 1.36, "HISS": 1.58, "r²SCAN": 1.03}, "phonon_energy_meV": {"HSE06": 47, "DD-r²SCAN": 46, "HISS": 49, "r²SCAN": 42}, "Huang_Rhys_factor": {"HSE06": 27.0, "DD-r²SCAN": 26.0, "HISS": 30.0, "r²SCAN": 21.0}}, {"charge": -3, "net_spin_μB": 1, "structure_in_HSE06": "One P lies 0.75 Å from a 3-fold site of N, with 2 Si at 2.16 Å and 3 N at 2.53 to 2.71 Å. A 4-fold site of Si is empty, 1.20 Å from the P.", "relaxation_energy_eV": {"HSE06": 1.52, "DD-r²SCAN": 1.71, "HISS": 1.77, "r²SCAN": 1.55}, "phonon_energy_meV": {"HSE06": 25, "DD-r²SCAN": 24, "HISS": 25, "r²SCAN": 24}, "Huang_Rhys_factor": {"HSE06": 54.0, "DD-r²SCAN": 63.0, "HISS": 63.0, "r²SCAN": 57.0}}], "electron_capture": {"reaction": "P_Si–v_N(-2) + e⁻ → P_Si–v_N(-3)", "centre": "repulsive", "energy_released_eV": {"HSE06": 1.66, "DD-r²SCAN": 2.52, "HISS": 2.12, "r²SCAN": 1.68}, "barrier_on_the_curves_eV": {"HSE06": 0.01, "HISS": 0.05, "r²SCAN": 0.01}, "Marcus's_barrier_eV": {"HSE06": 0.01, "DD-r²SCAN": 0.16, "HISS": 0.03, "r²SCAN": 0.03}, "emitted_light_eV": {"HSE06": 0.13, "DD-r²SCAN": 0.81, "HISS": 0.36, "r²SCAN": 0.13}, "its_width_at_0_K_eV": {"DD-r²SCAN": 0.52}, "absorbed_light_that_frees_the_carrier_eV": {"HSE06": 3.05, "DD-r²SCAN": 3.88, "HISS": 3.71, "r²SCAN": 2.71}, "doubts_on_the_cross_section": "A point charge overstates the repulsion of so heavy or weakly screened a carrier.", "direct_multiphonon_cross_section_at_300_K_cm²": {"HSE06": 3.5e-20, "DD-r²SCAN": 4.4e-22, "HISS": 1.6e-20, "r²SCAN": 4.3e-20}, "its_range_among_the_hybrids_in_decades": 1.9, "in_HSE06": {"coupling_eV_per_u½Å": 0.011, "coupling_taken_at": "P_Si–v_N(-3)", "Sommerfeld_factor_at_300_K": 1.1e-05, "coefficient_at_300_K_cm³_per_s": 4.8e-13, "cross_section_cm²": {"150 K": 1.1e-21, "450 K": 1.7e-19}, "its_activation_energy_near_300_K_eV": 0.11}}, "hole_capture": {"reaction": "P_Si–v_N(-3) + h⁺ → P_Si–v_N(-2)", "centre": "attractive", "energy_released_eV": {"HSE06": 4.11, "DD-r²SCAN": 4.43, "HISS": 4.5, "r²SCAN": 3.31}, "barrier_on_the_curves_eV": {"HSE06": "not found, as the level stops moving", "DD-r²SCAN": "not found, as the level stops moving", "HISS": "not found, as the level stops moving", "r²SCAN": "not found, as the level stops moving"}, "Marcus's_barrier_eV": {"HSE06": 1.21, "DD-r²SCAN": 1.37, "HISS": 1.19, "r²SCAN": 0.79}, "emitted_light_eV": {"HSE06": 2.72, "DD-r²SCAN": 3.07, "HISS": 2.92, "r²SCAN": 2.28}, "its_width_at_0_K_eV": {"HSE06": 0.45, "DD-r²SCAN": 0.42, "HISS": 0.44, "r²SCAN": 0.41}, "absorbed_light_that_frees_the_carrier_eV": {"HSE06": 5.63, "DD-r²SCAN": 6.14, "HISS": 6.27, "r²SCAN": 4.86}, "no_cross_section": "The curves give none."}, "agreement_between_methods": {"the_level_lies": {"in the gap's upper half": "HSE06, DD-r²SCAN, HISS and r²SCAN"}, "the_electron's_capture_is": {"inverted": "HSE06, DD-r²SCAN, HISS and r²SCAN"}, "the_hole's_capture_is": {"inverted": "HSE06, DD-r²SCAN, HISS and r²SCAN"}, "range_of_λ_among_the_hybrids_as_percent_of_its_mean": 14}, "atoms_in_HSE06": {"orbital_that_takes_the_carrier": "By Löwdin's projections at x = 0.4 and one k-point, which can make like atoms differ, it has 44% on P1 (mostly p), 21% on N1 (mostly p), 6% on Si2 (mostly p) and 6% on Si1 (mostly p), and 2% on the half of the atoms that is furthest from the defect.", "bonds_and_near_distances_that_change_most_Å_from_-2_to_-3": ["N1–P1 1.870 → 2.712", "Si4–N1 1.794 → 1.636", "Si2–P1 2.286 → 2.158", "Si1–P1 2.285 → 2.157", "Si3–N1 1.713 → 1.624", "Si5–N4 1.749 → 1.715"], "columns": "atom | place at x = 0, in Å from the defect's middle | move to x = 1, in Å | moments at x = 0 and 1, in μB | Bader charges likewise", "nearest_atoms": ["P1 | 0.00 0.00 0.00 | -0.47 0.16 0.00 | 0.00 0.49 | -0.20 -1.14", "N1 | 1.76 -0.63 0.00 | 0.35 -0.02 0.00 | 0.00 0.13 | -2.18 -2.23", "Si1 | -1.35 -1.05 -1.52 | -0.12 0.03 0.01 | 0.00 0.06 | 2.75 2.88", "Si2 | -1.35 -1.05 1.52 | -0.13 0.03 -0.01 | 0.00 0.06 | 2.75 2.88", "N2 | 0.86 1.54 1.70 | -0.04 0.00 -0.03 | 0.00 0.03 | -2.27 -2.27", "N3 | 0.86 1.54 -1.70 | -0.03 0.00 0.03 | 0.00 0.03 | -2.27 -2.27", "Si3 | 1.79 -2.35 0.00 | 0.09 0.08 0.00 | 0.00 0.01 | 3.18 3.18", "Si4 | 3.40 0.10 0.00 | 0.17 -0.01 0.00 | 0.00 0.02 | 3.16 3.18", "N4 | 4.37 -0.39 -1.42 | 0.14 0.06 -0.04 | 0.00 0.00 | -2.38 -2.40", "Si5 | 6.00 -1.02 -1.44 | 0.07 -0.03 -0.02 | 0.00 0.00 | 3.18 3.19"]}, "curves_in_HSE06": {"columns": "x | Q in u½Å | the cell's energy in eV above its own minimum, of P_Si–v_N(-2) | of P_Si–v_N(-3). Brackets mark a point that the curve leaves out, as one charge's electrons are changing their state there or before it, and a dash one that wasn't obtained.", "points": ["-0.54 | -2.13 | 2.684 | (4.825)", "-0.44 | -1.73 | 1.467 | 3.537", "-0.32 | -1.26 | 0.634 | 2.579", "-0.24 | -0.93 | 0.302 | 2.126", "0.00 | 0.00 | 0.000 | 1.318", "0.20 | 0.79 | 0.115 | 0.843", "0.40 | 1.58 | 0.360 | 0.466", "0.60 | 2.37 | 0.644 | 0.200", "0.80 | 3.16 | 0.921 | 0.048", "1.00 | 3.95 | 1.184 | 0.000", "1.34 | 5.29 | 1.668 | 0.137", "1.70 | 6.72 | 2.383 | 0.631", "2.02 | 7.98 | 3.285 | 1.420", "2.35 | 9.28 | (4.559) | 2.613"]}, "host_crystal": {"primitive_cell_Å": ["0.0000 0.0000 -2.9061", "3.8027 -6.5865 0.0000", "-7.6055 0.0000 0.0000"], "supercell_matrix": [[0, 2, 1], [0, 1, -1], [-4, -1, 0]], "nearest_image_Å": 13.2, "means_over_directions_in_r²SCAN": {"optical_permittivity": 4.02, "static_permittivity": 7.75, "mean_longitudinal_optical_phonon_meV": 130}, "masses_of_one_band_and_valley_in_HSE06": {"electron": {"density_of_states": 0.71, "harmonic_mean": 0.47}, "hole": {"density_of_states": 1.0, "harmonic_mean": 0.96}}}, "notes_on_the_results": {"notes_with_values_in_HSE06_unless_they_name_another_method": ["At the other charge's structure P_Si–v_N(-2) has a lower electronic state than the one whose values are given: by 0.09 eV in DD-r²SCAN (net spin 0 μB) and 0.08 eV in HISS (net spin 0 μB).", "In P_Si–v_N(-3) an atom has taken another's site.", "In HSE06, DD-r²SCAN, HISS and r²SCAN the level stops moving along the line before it reaches the valence band. An excited state, which an extended curve may follow, or other motions could still take it there, so this doesn't show that holes are captured slowly."]}, "run_times": ["HSE06 relaxation and search for lower electronic states in our DFT code, 3 runs (167 atoms): 17 to 29 s each on one H100.", "HSE06 in our DFT code: both charges' relaxations, the points of both curves, and the searches for lower electronic states (167 atoms): 159 s on one H100.", "HSE06 relaxation of the perfect supercell, and band edges in the primitive cell, in our DFT code (168 atoms): 27 s on one H200.", "HSE06 electron–phonon couplings with the band edges in our DFT code (167 atoms): 106 s on one H100.", "DD-r²SCAN in our DFT code: both charges' relaxations, the points of both curves, and the searches for lower electronic states (167 atoms): 227 s on one H100.", "DD-r²SCAN relaxation of the perfect supercell, and band edges in the primitive cell, in our DFT code (168 atoms): 17 s on one H200.", "HISS in our DFT code: both charges' relaxations, the points of both curves, and the searches for lower electronic states (167 atoms): 233 s on one H100.", "HISS relaxation of the perfect supercell, and band edges in the primitive cell, in our DFT code (168 atoms): 37 s on one H200.", "r²SCAN in our DFT code: both charges' relaxations, the points of both curves, and the searches for lower electronic states (167 atoms): 732 s on 32 vCPUs (AMD EPYC 9755).", "r²SCAN relaxation of the perfect supercell, and band edges in the primitive cell, in our DFT code (168 atoms): 12 s on 32 vCPUs (AMD EPYC)."]}